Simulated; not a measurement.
{"formula": "Er7IrI12", "space_group": "R-3", "property": "Bader charges", "method": {"name": "r²SCAN+rVV10, with Bader's analysis of the density", "program": "our DFT code", "known_error": "In our tests on ten compounds of lanthanides with 4f in the core, our DFT code's charge on the lanthanide was 0.03 to 0.08 e higher than VASP's, and no other element's differed by more."}, "notes": ["Sites are numbered by element in the order of the structure's list, and are given only where an element's atoms differ by 0.05 e or more.", "A Bader charge is not an oxidation state: in a salt it's usually smaller, and in an alloy it also counts how the atoms share the space.", "Our own script averages the atoms' charges, and gives any maximum of the density on a bond between two like atoms of a non-metal or metalloid to those atoms.", "The values leave out spin–orbit coupling.", "The remaining notes are on the crystal's structure and ground state.", "Er is calculated as trivalent, with its 4f electrons held in the core, so their moment and levels are left out. Its PAW file is pslibrary's, regenerated with an added f projector that was set by agreement with VASP.", "The ground state's values with spin–orbit coupling are our DFT code's without it, plus the changes that VASP finds in r²SCAN, since our DFT code can't add it with our PAW files that hold 4f electrons in the core."], "caution": "The crystal's structure or ground state is in some doubt; see the notes after the results.", "structure": {"cell": {"a": 15.31, "c": 10.658}, "sites": [["Er", "3a", 0, 0, 0], ["Er", "18f", 0.0439, 0.1592, 0.3607], ["Ir", "3b", 0, 0, 0.5], ["I", "18f", 0.0159, 0.5872, 0.1586], ["I", "18f", 0.0505, 0.1801, 0.8402]], "relaxed_in": "r²SCAN+rVV10", "starting_structure": "a calculated one from the Materials Project"}, "values": {"mean_charges_e": {"Er": 1.68, "Ir": -3.35, "I": -0.7}, "charges_of_unlike_sites_e": {"Er1": 1.87, "Er2": 1.65}, "mean_basin_volumes_Å3": {"Er": 17.3, "Ir": 38.3, "I": 46.6}}, "ground_state": {"method": "r²SCAN+rVV10", "program": "our DFT code", "energy_above_hull_meV_per_atom": 0, "magnetic_order_without_4f_moments": "none"}, "notes_on_the_results": {"notes": ["The remaining notes are on the crystal's structure and ground state.", "The ground state's band edges weren't searched for again with spin–orbit coupling, so its gap with that may be too wide.", "In r²SCAN+rVV10, a gap as narrow as this crystal's is often half the real one, or less."]}, "run_times": {"this_property": ["Our DFT code, r²SCAN+rVV10 single point with Bader charges (20 atoms, 4×4×4 k-mesh): 30 s on 16 vCPUs (AMD EPYC)."]}}